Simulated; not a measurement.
{"formula": "InSb", "space_group": "P6_3mc", "property": "surface energy and band edges", "of": {"face": "(0 0 0 1)", "terminations": ["half a plane of In, with Sb at 2.83 Å beneath it as cut", "half a plane of In, with Sb at 0.96 Å beneath it as cut"]}, "method": {"name": "r²SCAN+rVV10 on a slab", "program": "dft"}, "notes": ["The cut leaves half of one plane on each side, and a face that ends in a whole plane can have very different values.", "The cut breaks 10.9 In–Sb (2.82 to 2.83 Å) bonds per nm², for the two new faces together.", "The slab's two sides differ, so its energy and stress are their means, and any pair of numbers is in the order of the terminations.", "The slab is bare and stoichiometric. A learned potential (PET-OMat) chose its cut.", "The values leave out spin–orbit coupling.", "The remaining notes are on the crystal's structure and ground state.", "A real form can lie above another if it is made at high pressure or temperature. DFT can also misrank two forms, as r²SCAN puts rutile above anatase, and hcp Co above bcc.", "With spin–orbit coupling a gap in r²SCAN+rVV10 is usually too narrow, so it needn't be nearer the real one than the gap without."], "caution": "Some of these results are doubtful; see the notes after them.", "structure": {"cell": {"a": 4.597, "c": 7.575}, "sites": [["In", "2b", "1/3", "2/3", 0], ["Sb", "2b", "1/3", "2/3", 0.3737]], "relaxed_in": "r²SCAN+rVV10", "starting_structure": "a calculated one from the Materials Project", "slab": {"atoms": 24, "thickness_A": 22.7, "surface_cell": {"a": 4.6, "b": 7.96, "gamma": 90.0}}}, "values": {"mean_surface_energy_J_per_m2": null, "ionisation_energy_eV": null, "electron_affinity_eV": null}, "ground_state": {"method": "r²SCAN+rVV10", "program": "dft", "energy_above_hull_meV_per_atom": 9, "magnetic_order": "none"}, "notes_on_the_results": {"notes": ["As cut, the slab seems to have an electric field inside, from a polar cut or from charge that passes between its sides, and it wasn't relaxed. Another termination of this face needn't have one. Such a field tilts a slab's levels, and makes its energy depend on its thickness. So its figures are unreliable, and none is given as a value.", "The remaining notes are on the crystal's structure and ground state.", "The crystal lies 9 meV per atom above another structure of this formula, a measured one (COD 9008853) in space group F-43m.", "In r²SCAN+rVV10, a gap as narrow as this crystal's is often half the real one, or less."], "on_the_method": {"known_error": "None applies, since it gives no value."}}, "run_times": {"this_property": ["The learned potential PET-OMat, first guess at the structure, which DFT may not use (4 atoms): 11 s on 4 vCPUs (AMD EPYC).", "The learned potential PET-OMat, screening and relaxations of candidate slabs, 4 runs (at most 128 atoms): from 29 s (1 face) to 3.3 min (12 faces) on 16 vCPUs (AMD EPYC), summing to 5.0 min.", "r²SCAN+rVV10 relaxation in a fixed cell, 6 runs (cell with vacuum): from 15 s (16 atoms, 15 k-points, 4 steps) to 2.8 min (44 atoms, 6 k-points, 5 steps) on 16 vCPUs, summing to 5.4 min.", "r²SCAN+rVV10 single point, 7 runs: from 10 s (4 atoms, 252 k-points) to 29 s (28 atoms, 9 k-points, cell with vacuum) on 4 vCPUs (AMD EPYC), summing to 2.1 min.", "r²SCAN+rVV10 single point, 11 runs: from 13 s (8 atoms, 756 k-points) to 80 s (24 atoms, 84 k-points, cell with vacuum) on 16 vCPUs (AMD EPYC), summing to 7.5 min.", "r²SCAN+rVV10 single point with band energies, 3 runs (cell with vacuum): from 57 s (24 atoms, 28 k-points, bands at 22 k-points) to 88 s (40 atoms, 16 k-points, bands at 16 k-points) on 16 vCPUs (AMD EPYC), summing to 3.9 min.", "r²SCAN+rVV10 single point with band energies, 2 runs (4 atoms, bands at 1 k-point): 5 s (144 k-points) and 6 s (196 k-points) on 4 vCPUs (AMD EPYC).", "HSE06 single point (4 atoms, 144 k-points): 10 s on 16 vCPUs (AMD EPYC).", "HSE06 single point with band energies, 2 runs (4 atoms, 144 k-points, bands at 3 k-points): 22 to 23 s each on 16 vCPUs (AMD EPYC).", "HSE06 single point, 3 runs (cell with vacuum): from 3.9 min (16 atoms, 12 k-points) to 22 min (28 atoms, 6 k-points) on 16 vCPUs, summing to 40 min.", "Together these used 17 vCPU-hours.", "These runs were for 5 cuts of its faces together."]}}